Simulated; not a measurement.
{"formula": "MgCu5Zn2", "space_group": "Immm", "property": "Bader charges", "method": {"name": "r²SCAN, with Bader's analysis of the density", "program": "our DFT code", "known_error": "In our tests on over 100 crystals, our DFT code's and VASP's mean charges of an element differed by 0.01 e in the median, and by about 0.3 e at most, in perchlorates, where our DFT code's match a calculation with all the electrons."}, "notes": ["Sites are numbered by element in the order of the structure's list, and are given only where an element's atoms differ by 0.05 e or more.", "A Bader charge is not an oxidation state: in a salt it's usually smaller, and in an alloy it also counts how the atoms share the space.", "Our own script averages the atoms' charges, and gives any maximum of the density on a bond between two like atoms of a non-metal or metalloid to those atoms.", "Electrons between the atoms, as in an electride, count as an atom's unless the density has a maximum there."], "structure": {"cell": {"a": 2.666, "b": 7.878, "c": 9.882}, "sites": [["Mg", "2a", 0, 0, 0], ["Cu", "2d", 0.5, 0, 0.5], ["Cu", "8l", 0, 0.2287, 0.3717], ["Zn", "4j", 0.5, 0, 0.2511]], "relaxed_in": "r²SCAN", "starting_structure": "a calculated one from the Alexandria database"}, "values": {"mean_charges_e": {"Mg": 1.55, "Cu": -0.25, "Zn": -0.14}, "charges_of_unlike_sites_e": {"Cu1": -0.06, "Cu2": -0.3}, "mean_basin_volumes_Å3": {"Mg": 5.7, "Cu": 13.9, "Zn": 14.2}}, "ground_state": {"method": "r²SCAN", "program": "our DFT code", "energy_above_hull_meV_per_atom": 90, "magnetic_order": "none"}, "run_times": {"this_property": ["Our DFT code, r²SCAN single point with Bader charges (8 atoms, 900 k-points): 60 s on 4 vCPUs (Intel Xeon)."]}}